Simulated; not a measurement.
{"formula": "GaAlO3", "space_group": "R32", "property": "point defect", "of": {"defect": "F on O's site", "site": ["O", "9d", 0.3165, 0, 0]}, "method": {"name": "HSE06 supercell at one k-point, with the atoms relaxed from where r²SCAN left them after a search in PBEsol, and corrected for its size, with r²SCAN's changes of energy in a larger supercell of 190 atoms", "program": "VASP 6.6.1, with our DFT code for the band gap and the permittivities, and pydefect 0.10.1 for the correction", "known_error": "Twenty donors' levels were 0.13 eV from measured ones on average, but the eight deeper than 0.1 eV were 0.3 off and the worst 1.2; those tests had no larger supercell and no relaxation in the hybrid."}, "notes": ["Only the nearest neighbours are listed, so longer bonds may be left out. An element's sites are numbered in the order in which the structure lists them.", "The remaining notes are on the crystal's structure and ground state.", "The gap in r²SCAN is typically 20 to 30% too narrow, by our tests."], "caution": "Some of these results are doubtful; see the notes after them.", "values": {"host_band_gap_eV": 6.03, "stable_charges": null, "transition_levels": [{"charges": "+1/-1", "above_valence_band_eV": null, "below_conduction_band_eV": null}]}, "structure": {"cell": {"a": 4.876, "c": 13.212}, "sites": [["Ga", "6c", 0, 0, 0.1043], ["Al", "6c", 0, 0, 0.3971], ["O", "9d", 0.3165, 0, 0], ["O", "9e", 0.7055, 0, 0.5]], "relaxed_in": "r²SCAN", "starting_structure": "an ordered model of a disordered alloy, made by putting other elements into a structure from the Materials Project or the Crystallography Open Database and relaxing it with the learned potential PET-OMat"}, "ground_state": {"method": "r²SCAN", "program": "our DFT code", "energy_above_hull_meV_per_atom": 20, "magnetic_order": "none"}, "notes_on_the_results": {"notes": ["Charges from +1 to −1 were calculated, in a supercell of 80 atoms whose images lie 9.8 Å apart. There, at one mean-value k-point, away from Γ, VASP relaxed 18 defect structures with PBEsol, and then, with r²SCAN, the best at each charge that the defect held. A relaxation stops, often at its first step in the second functional, once it is predicted to gain under 4 meV more in the first or 8 meV in the second, and that gain is counted. One that runs out of steps may have up to 50 meV left. The size correction (after Kumagai and Oba) uses a static permittivity of 10.7 to 14.9 by axis. Each of two sites of O had its own search through the charges. The numbers here are for the site O1, on which the defect costs least in r²SCAN, to within 0.05 eV, at a charge of 0.", "VASP then relaxed the perfect cell and three of the defect's structures in HSE06, on the same lattice. The perfect cell's atoms hardly moved. The valence-band top is the perfect cell's highest level, moved by r²SCAN's step from its k-point to the true top. The gap of 6.03 eV is HSE06's by our DFT code on r²SCAN's structure, plus the 0.01 eV by which relaxing widened it at the cell's k-point.", "With r²SCAN, VASP also relaxed the states that are stable or nearly so in a larger supercell, of 190 atoms whose images lie 13.0 Å apart, and corrected them likewise. That changed their energies by −0.02 eV at +1 and −0.03 eV at 0. HSE06 wasn't run in that cell, and its energies at those charges are given the same changes.", "As the Fermi level rises through the gap, the defect's charge seems to go from +1 to −1. (+1/−1) isn't settled: at a charge of 0, the study in r²SCAN, with self-interaction taken out, traps its electron, and the hybrid binds it less than that study does, and by under 0.6 eV if at all, starting from a structure from that study. Whatever that state's energy, the charges +1 and −1 cross 5.99 eV above the valence-band top and 0.04 eV below the conduction-band bottom, so the donor level is at least that deep. The charge of −1 may not be stable at all, since the state at a charge of 0 may lie lower.", "Counting from the valence-band top, the study from r²SCAN's energies, in HSE06's gap of 6.02 eV on r²SCAN's structure, has (+1/0) at 5.60 eV. That study's energy at a charge of 0 isn't plain r²SCAN's, whose self-interaction tends to spread a carrier. The trapped electron's energy is taken from its orbital, as calculated in the same structure without that carrier. Not all of that study's levels are settled.", "At a charge of +1, it has 2 Al at 1.94 Å and 2 Ga at 2.31 Å, where O had 2 Al at 1.87 Å and 2 Ga at 2.07 Å. At a charge of −1, it has 2 Al at 1.79 Å, where O had 2 Al at 1.87 Å and 2 Ga at 2.07 Å (of which 2 Ga are now 2.54 Å away), and lies 0.7 Å off the site.", "The defect's own relaxation in HSE06 gained 0.01 eV at +1 and 0.01 eV at −1. With self-interaction taken out, the study in r²SCAN traps an electron 0.42 eV from the conduction-band bottom, at a charge of 0. Methods can differ by half an eV or more on such a carrier, even on one structure.", "The levels on the other site are only for information, and are from r²SCAN's energies in the first supercell, counted from HSE06's valence-band top. On O2 it costs 0.18 eV more in mid-gap, and has (+1/0) at 5.58 eV.", "These further numbers aren't settled. A state at a charge of 0 isn't counted, since a carrier is bound less than in r²SCAN with its self-interaction taken out. If it is counted, then by HSE06's own states, at +1, 0 and −1, (+1/0) lies 0.31 eV inside the conduction band.", "No starting structure put a second electron into the first one's distortion, so a state with two may lie lower than any here, which would deepen its level or add one.", "HSE06 often makes so wide a gap too narrow, by a few tenths of an eV or, in the widest, by over 2 eV, so levels may lie further from one edge or both than is given, and one just inside the true gap may be missed."]}, "run_times": {"this_property": ["Our DFT code, r²SCAN single point (10 atoms, 100 k-points): 5 s on 4 vCPUs (AMD EPYC).", "Our DFT code, HSE06 single point with band energies (10 atoms, 4×4×4 k-mesh, bands at 3 k-points): 18 s on 16 vCPUs (AMD EPYC).", "Our DFT code, r²SCAN single point with band energies (10 atoms, 6×6×6 k-mesh, bands at 4 k-points): 8 s on 4 vCPUs (AMD EPYC).", "Our DFT code, r²SCAN DFPT Γ-point phonons, permittivity and Born charges with their ground state (10 atoms, 100 k-points, further k-points of its own for the field's response): 11 s on 16 vCPUs (AMD EPYC).", "pydefect, finite-size charge corrections, 26 runs: 2 to 4 s each on 4 vCPUs (AMD EPYC), summing to 65 s.", "Its runs, timed or not, include those on the perfect crystal, and the semilocal search for the defect's structures."]}}